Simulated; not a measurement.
{"formula": "V5Mo2Al2", "space_group": "P-1", "property": "magnetic moments under pressure", "method": {"name": "r²SCAN, from cells of slightly less and more volume with the shape and atoms relaxed, at 0 K", "program": "dft", "known_error": "In our tests of r²SCAN on three strongly magnetic metals, the net moment's fall with pressure was within 12% of the measured one in two of them, but three times too small in YFe₂, and in 29 crystals whose d ln m/d ln V was 1 or more, another meta-GGA found no magnetic order in half, and typically differed by a factor of two in the rest."}, "caution": "The crystal's structure or ground state is in some doubt; see the notes after the results.", "values": {"log_moment_slope_with_log_volume": null, "hydrostatic_bulk_modulus_GPa": 158}, "structure": {"cell": {"a": 2.618, "b": 6.666, "c": 7.534, "alpha": 78.64, "beta": 88.09, "gamma": 81.77}, "sites": [["V", "1a", 0, 0, 0], ["V", "2i", 0.128, 0.6665, 0.5564], ["V", "2i", 0.2174, 0.3324, 0.1087], ["Mo", "2i", 0.4339, 0.6641, 0.2218], ["Al", "2i", 0.3694, 0.9976, 0.6722]], "relaxed_in": "r²SCAN", "starting_structure": "a calculated one from the Alexandria database"}, "ground_state": {"method": "r²SCAN", "program": "dft", "energy_above_hull_meV_per_atom": 113, "magnetic_order": "antiferromagnetic", "kind_of_order_is_decided_in_this_method": false}, "notes_on_the_results": {"notes": ["With 2% less and more volume (steps of 0.02 in ln V), and the shape and atoms relaxed, in the same magnetic order, the pressure changes by +3.29 and −3.05 GPa, which is a bulk modulus of 158 GPa. Each 1% of volume changes a by 0.31%, b by 0.17% and c by 0.45%, and the angles too.", "The moments are lost when squeezed, so no slope is given. From the squeezed cell to the stretched one, the integral of the spin density's size is 0.000, 0.253 and 0.382 μB per atom.", "The remaining notes are on the crystal's structure and ground state.", "The magnetic order is undecided, since the lowest states are too close to rank with confidence. Only some starts reach its moments, and DFT often gives such a metal moments that the real one lacks, so this one's may not be real."]}, "run_times": {"this_property": ["r²SCAN relaxation in a fixed cell, 13 runs (18 atoms, 384 k-points, spin-polarised): from 61 s (3 steps) to 6.3 min (5 steps) on 16 vCPUs, summing to 47 min."]}}